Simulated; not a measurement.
{"formula": "V2GeC", "space_group": "P6_3/mmc", "property": "a first look at the mean thermal expansion and, from orthorhombic up, each axis's", "method": {"name": "quasi-harmonic phonons in a learned potential, starting from the crystal as relaxed in r²SCAN", "program": "the learned potential PET-OMAD", "settings": {"potential": "PET-OMAD"}, "run_in": "PET-OMAD", "by_quantity": ["bulk modulus: PET-OMAD, Reuss's bound at 300 K, on a structure that the potential relaxed and DFT didn't", "Grüneisen parameter: PET-OMAD, quasi-harmonic to first order, on a structure that the potential relaxed and DFT didn't, at 300 K", "heat capacity: PET-OMAD, quasi-harmonic to first order, at constant pressure, on a structure that the potential relaxed and DFT didn't, at 300 K", "linear thermal expansion: PET-OMAD, quasi-harmonic to first order, on a structure that the potential relaxed and DFT didn't, at 300 K; a mean over directions", "mean linear thermal expansion: PET-OMAD, quasi-harmonic to first order, on a structure that the potential relaxed and DFT didn't; a mean over directions"], "in_general": "The potential, not DFT, relaxes the crystal, whose phonons are calculated with it pulled and pushed. Grüneisen's relation gives the expansion, at the volume of 0 K. A potential's phonons can change erratically with strain. Which axis expands most is often wrong. The potential gives the forces and stresses. Our own scripts relax the crystal and take its compliance and force constants by finite differences, phonopy interpolates those, and the scripts sum over the modes.", "caveats": ["The phonons are on a dense mesh, with the crystal pulled and pushed a little. The axes are those of its cell in P6_3/mmc, with a = 2.97 and c = 12.07 Å. The values along them are very unsure: the length of our pulls alone can part two equivalent directions by 10 × 10⁻⁶/K, as it did when hcp Zr was treated as orthorhombic.", "In our test PET-OMAD ranked the axes rightly for only 11 of 22 crystals. It leaves out electrons, spins, defects, melting and other changes of phase, and any anharmonicity beyond the modes' shift with strain.", "This first-order formula was chosen here over the full quasi-harmonic one because it matched measured expansions better, and this crystal may have been among those compared."]}, "notes": ["Thermal expansion, quasi-harmonic to first order, in the learned potential PET-OMAD, which learned PBEsol. The potential itself relaxed the crystal, to 11.52 Å³ per atom, and every value here is for that structure, which DFT didn't relax. The phonons are on a dense mesh, with the crystal pulled and pushed a little. The axes are those of its cell in P6_3/mmc, with a = 2.97 and c = 12.07 Å. The values along them are very unsure: the length of our pulls alone can part two equivalent directions by 10 × 10⁻⁶/K, as it did when hcp Zr was treated as orthorhombic. In our test PET-OMAD ranked the axes rightly for only 11 of 22 crystals. It leaves out electrons, spins, defects, melting and other changes of phase, and any anharmonicity beyond the modes' shift with strain."], "structure": {"cell": {"a": 3.001, "c": 12.031}, "sites": [["V", "4f", "1/3", "2/3", 0.5888], ["Ge", "2c", "1/3", "2/3", 0.25], ["C", "2a", 0, 0, 0]], "relaxed_in": "r²SCAN", "starting_structure": "a calculated one from the Materials Project"}, "values": {"mean_linear_thermal_expansion_at_300_K_by_a_learned_potential_in_10⁻⁶/K": 7.5, "mean_linear_thermal_expansion_from_300_to_1000_K_by_a_learned_potential_in_10⁻⁶/K": 8.6, "mean_Grüneisen_parameter_at_300_K_by_a_learned_potential": 1.38, "thermal_pressure_coefficient_at_300_K_by_a_learned_potential_in_MPa/K": 3.9, "Reuss_bulk_modulus_at_300_K_by_a_learned_potential_in_GPa": "165.7 (and 182.3 at 0 K without vibrations)", "heat_capacity_at_constant_pressure_at_300_K_by_a_learned_potential_in_J/(K·mol_of_atoms)": 19.9, "thermal_expansion_along_a_at_300_K_by_a_learned_potential_in_10⁻⁶/K": 5.3, "thermal_expansion_along_b_at_300_K_by_a_learned_potential_in_10⁻⁶/K": 5.3, "thermal_expansion_along_c_at_300_K_by_a_learned_potential_in_10⁻⁶/K": 12.1}, "notes_on_the_results": {"notes": ["At 300 K the mean linear coefficient is 7.5 × 10⁻⁶/K: 5.3 across c and 12.1 along c. The mean coefficient is 3.4 at 100 K, 6.3 at 200 K, 8.2 at 400 K, 8.5 at 500 K, 8.8 at 700 K, 9.0 at 1000 K and 9.1 at 1300 K, and averages 8.6 from 300 to 1000 K. The modes and the stiffness are kept as at 0 K, so a real crystal's coefficient usually rises further when hot.", "At 300 K the coefficient is the mean Grüneisen parameter, 1.38, times the heat capacity, 2.82 J/(K cm³), over three times the bulk modulus, 172.3 GPa by Reuss's bound, all at the volume that zero-point motion gives at 0 K. The first two multiply to the thermal pressure coefficient, by which the pressure rises at fixed volume: 3.90 MPa/K.", "The lowest third of the modes, at 157 cm⁻¹ on average and with 65% of their kinetic energy on Ge, have a Grüneisen parameter of 1.35, and add 3.0 × 10⁻⁶/K to the mean coefficient. For the middle third (269 cm⁻¹, 88% on V) those are 1.55 and 3.1, and for the highest (584 cm⁻¹, 69% on C) 1.18 and 1.5.", "If the cell were held, the thermal pressure would grow by 3.62 across c and 4.40 along c, in MPa/K. The compliances that turn that into strain, at the volume of 0 K, are S₁₁ + S₁₂ = 3.84, S₁₃ = −1.96 and S₃₃ = 5.97 per TPa.", "Zero-point motion changes the static crystal's volume by +0.60%, and warming to 300 K by a further +0.40%. That takes the bulk modulus from the static crystal's 182.3 GPa to 165.7. The heat capacity at 300 K is 19.7 J/(K·mol of atoms) at constant volume, and 19.9 at constant pressure."]}, "run_times": {"this_calculation": ["The learned potential PET-OMAD, relaxation (8 atoms): 9 s on 4 vCPUs (Intel Xeon).", "The learned potential PET-OMAD, relaxation, and quasi-harmonic phonons in supercells (8-atom unit cell): 1.8 min on 4 vCPUs (Intel Xeon).", "Together these used 7.7 vCPU-minutes."]}}